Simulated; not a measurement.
{"formula": "Y3FeC3", "space_group": "Cmcm", "property": "Bader charges", "method": {"name": "r²SCAN, with Bader's analysis of the density", "program": "our DFT code", "known_error": "In our tests on over 100 crystals, our DFT code's and VASP's mean charges of an element differed by 0.01 e in the median, and by about 0.3 e at most, in perchlorates, where our DFT code's match a calculation with all the electrons."}, "notes": ["Sites are numbered by element in the order of the structure's list, and are given only where an element's atoms differ by 0.05 e or more.", "A Bader charge is not an oxidation state: in a salt it's usually smaller, and in an alloy it also counts how the atoms share the space.", "Our own script averages the atoms' charges, and gives any maximum of the density on a bond between two like atoms of a non-metal or metalloid to those atoms.", "Electrons between the atoms, as in an electride, count as an atom's unless the density has a maximum there.", "The remaining notes are on the crystal's structure and ground state.", "r²SCAN puts the magnetic metals Cr, Fe and Co too low in energy beside many of their compounds, so one that has been made can seem unstable, most of all where that element is among its competing phases.", "r²SCAN can give a metal moments that are too large, or that the real one lacks, and can choose the wrong order."], "structure": {"cell": {"a": 8.47, "b": 10.292, "c": 5.093}, "sites": [["Y", "4c", 0, 0.1083, 0.25], ["Y", "8g", 0.2119, 0.3793, 0.25], ["Fe", "4c", 0, 0.6983, 0.25], ["C", "4c", 0, 0.8755, 0.25], ["C", "8g", 0.1984, 0.6288, 0.25]], "relaxed_in": "r²SCAN", "starting_structure": "a calculated one from the Alexandria database"}, "values": {"mean_charges_e": {"Y": 1.71, "Fe": 0.29, "C": -1.81}, "charges_of_unlike_sites_e": {"Y1": 1.67, "Y2": 1.73}, "mean_basin_volumes_Å3": {"Y": 15.0, "Fe": 15.2, "C": 17.0}}, "ground_state": {"method": "r²SCAN", "program": "our DFT code", "energy_above_hull_meV_per_atom": 53, "magnetic_order": "antiferromagnetic"}, "run_times": {"this_property": ["Our DFT code, r²SCAN single point with Bader charges (14 atoms, 384 k-points, spin-polarised): 48 s on 16 vCPUs (AMD EPYC)."]}}